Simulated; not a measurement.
{"film": "amorphous SiO₂ with one OH group to six Si", "guest": "Pt", "method": "Plane-wave PAW DFT in our DFT code, at Γ, in fixed periodic cells with one added atom of the guest. Many starts were proposed by a learned potential, and r²SCAN found every structure here, with a cutoff of 330 eV, coarse grids and a held total spin. Energies are single points at those structures, with a free spin and the program's search for lower electronic states, in r²SCAN, r²SCAN+rVV10 and PBEsol at 570 eV, and in HSE06 and DD-PBE0 at 510 eV. (The cutoffs are smooth, and the program's warnings quote their upper ends, 10% higher.) Another method may prefer another site, spin or path than r²SCAN's. DD-PBE0 is PBE0 with 1/ε∞ of exact exchange, here 0.47. A full shell with a wide gap was tested for a magnetic state only in r²SCAN. There is no spin–orbit coupling, and no thermal or zero-point term. A cell's highest filled and lowest empty Kohn–Sham levels are given where they lie at the guest, shifted for its images, which can put them outside the gap.", "cells": "The film is modelled by 5 periodic cells, with no surface, which were chosen from 12 for a low energy and a wide gap. Each was built from chosen groups, with no dangling bond, by Wooten, Winer and Weaire's bond switching on our own rough springs, at a chosen 2.15 g/cm³, so its chemistry is assumed, and a deposited film has more defects. The learned potential PET-MAD-S 1.6 then relaxed each, with or without a brief anneal, and kept whichever of 60 or more local disturbances lowered it, and r²SCAN+rVV10 relaxed it to zero stress. This record uses 3 of them.", "check_against_measurements": "We found no measured energy of solution or charge level to check these against. Ten ions' bonds in silica, two silicate glasses and As₂Se₃ were a mean of 3.7% from those in X-ray absorption, and mostly too long, which missed our mark of 3%. The measured ions have compensating charges nearby, which these lack, and six are in a glass of another composition.", "known_errors": "Cells scatter by a median 0.14 eV, and in 10 trials another seed's first search moved the stablest energy by a mean of 0.15 eV (each about 6% of a typical one), and at worst by 0.65 eV. In cells four times as large, 9 energies at charge +1 moved by a mean of 0.02 eV (about 1%), 16 at +2 by 0.10 eV (2%), and 10 at higher charges by 0.25 eV (5%), and at worst by 0.53 eV. About a tenth of charged sites have a potential that is centred away from the guest, and can be further off. VASP's r²SCAN, at the same structures, differed from 21 energies of solution by a mean of 0.04 eV (1.5%). A search twice as hard found a site over 0.1 eV lower for 16 of 81 charges, and ended that much higher for 3. Real films have rarer and deeper sites, and other defects, than a few small cells do, and their density may differ.", "film_alone": {"atoms_in_a_cell": {"Si": 36, "O": 75, "H": 6}, "density_g_per_cm3": 2.2, "r²SCAN_permittivity_at_Γ_as_a_median_of_three_cells": {"static": 3.94, "optical": 2.13}, "gap_at_Γ_eV": {"r²SCAN": 6.36, "r²SCAN+rVV10": 6.23, "PBEsol": 5.64, "HSE06": 7.5, "DD-PBE0": 10.59}}, "definitions": "An energy of solution is that of moving one atom from its own crystal (fcc Pt, relaxed in each semilocal method on a dense mesh), or from the vacuum, to the lowest site found in a cell. Any electrons go to or from the middle of that method's gap. A real contact sets another Fermi level, and each eV higher adds the charge × 1 eV, so a negative energy needn't mean that the metal dissolves. A charge is the whole cell's, and needn't be the guest's oxidation state. Its images are corrected by Kumagai and Oba's scheme. Charges from −1 to +3 were tried. A learned potential relaxed over 100 starts in a cell, in its voids and its bonds, and at each charge r²SCAN relaxed the lowest few and some others. The guest replaces no atom, so a slow reaction with the film could end lower. A charge has values only if r²SCAN leaves no loose electron, hole or spin in the film in at least half of the cells, though the film's own bonds may take up or give a pair of electrons. A level under 0 or over the gap lies in a band. Two of the film's atoms count as bonded up to 0.33 Å over their covalent radii's sum, unless both are Si, Ge, B or P and they share two or more N, O or C neighbours. A bond is listed as broken or made only if their distance also changes by over 0.5 Å, and a metal's contacts with metals, Si or Ge aren't listed.", "stablest_charge_at_mid-gap": {"r²SCAN": "0", "r²SCAN+rVV10": "0", "PBEsol": "0", "HSE06": "0", "DD-PBE0": "+1"}, "its_mean_energy_of_solution_eV": {"from_its_crystal": {"r²SCAN": 2.77, "r²SCAN+rVV10": 2.82, "PBEsol": 3.09}, "from_the_free_atom": {"r²SCAN": -2.9, "r²SCAN+rVV10": -3.29, "PBEsol": -3.32, "HSE06": -2.11, "DD-PBE0": -1.82}}, "references'_moments_μB": {"the_free_atom": 2.0}, "mean_charge_levels_over_the_valence_edge_eV": {"r²SCAN": {"+3/+2": -1.51, "+2/+1": 0.99, "+1/0": 1.97, "0/−1": 5.04}, "r²SCAN+rVV10": {"+3/+2": -1.5, "+2/+1": 1.0, "+1/0": 1.97, "0/−1": 5.04}, "PBEsol": {"+3/+2": -1.54, "+2/+1": 1.05, "+1/0": 1.49, "0/−1": 4.81}, "HSE06": {"+3/+2": -0.92, "+2/+1": 1.91, "+1/0": 3.09, "0/−1": 5.98}, "DD-PBE0": {"+3/+2": 0.58, "+2/+1": 3.67, "+1/0": 5.34, "0/−1": 7.89}}, "methods_agree_on": {"the_stablest_charge": false, "the_sign_from_its_crystal": true, "the_sign_from_the_free_atom": true}, "by_charge": {"−1": {"mean_from_its_crystal_eV": {"r²SCAN": 4.63, "r²SCAN+rVV10": 4.74, "PBEsol": 5.08}, "mean_from_the_free_atom_eV": {"r²SCAN": -1.04, "r²SCAN+rVV10": -1.37, "PBEsol": -1.33, "HSE06": 0.12, "DD-PBE0": 0.81}, "r²SCAN_lowest_sites": {"cell 1": {"from_its_crystal_eV": 4.69, "charge_correction_in_that_eV": 0.42, "film's_bonds_changed": {"broken": {"O–H": 1}}, "neighbours_Å": "H 1.55, O 2.11, H 2.15", "guest's_Bader_charge_e": 0.12, "cell's_moment_μB": 1.0, "guest's_Hirshfeld_moment_μB": 0.81, "highest_filled_level": {"over_the_film's_valence_edge_eV": 3.83, "share_on_the_guest": 0.74}, "lowest_empty_level": {"over_the_film's_valence_edge_eV": 5.27, "share_on_the_guest": 0.71}, "atoms_within_3.6_Å_of_the_guest_xyz": "H -1.13 0.11 -1.05; O 1.34 -0.56 1.54; H -1.67 0.29 1.32; H -0.11 -1.68 1.87; O 0.64 2.41 -1.06; O -0.67 -2.40 1.54; O -2.48 0.18 1.92; O 1.13 -2.83 -1.30; O 0.21 1.39 3.06; Si -0.79 2.82 -1.73; Si 2.70 -1.31 1.77"}, "cell 2": {"from_its_crystal_eV": 4.59, "charge_correction_in_that_eV": 0.44, "film's_bonds_changed": {"broken": {"Si–O": 1}}, "neighbours_Å": "O 2.08, Si 2.17", "guest's_Bader_charge_e": -0.68, "cell's_moment_μB": 1.0, "guest's_Hirshfeld_moment_μB": 0.7, "highest_filled_level": {"over_the_film's_valence_edge_eV": 4.03, "share_on_the_guest": 0.6}, "lowest_empty_level": {"over_the_film's_valence_edge_eV": 5.72, "share_on_the_guest": 0.64}, "atoms_within_3.6_Å_of_the_guest_xyz": "O 1.58 -1.07 -0.82; Si -1.61 -0.90 1.14; H 0.87 -2.53 -1.49; O 0.30 1.30 -2.80; Si 3.00 -0.79 -0.16; O -0.33 3.01 -0.84; O -2.86 -1.34 0.14; O 3.12 0.60 0.68; O -2.33 0.09 2.29; O -1.36 -2.34 1.94; O -2.82 0.66 -1.65; Si -2.91 -0.95 -1.43; H -1.30 3.02 -0.92; O 1.25 -2.14 2.35; O -1.89 -1.70 -2.41; Si 0.55 2.77 -2.16"}}}, "0": {"mean_from_its_crystal_eV": {"r²SCAN": 2.77, "r²SCAN+rVV10": 2.82, "PBEsol": 3.09}, "mean_from_the_free_atom_eV": {"r²SCAN": -2.9, "r²SCAN+rVV10": -3.29, "PBEsol": -3.32, "HSE06": -2.11, "DD-PBE0": -1.78}, "r²SCAN_lowest_sites": {"cell 1": {"from_its_crystal_eV": 2.85, "film's_bonds_changed": {"broken": {"O–H": 1}}, "neighbours_Å": "H 1.52, O 1.97, H 1.99, O 2.14, O 2.28", "guest's_Bader_charge_e": 0.5, "cell's_moment_μB": 0, "highest_filled_level": {"over_the_film's_valence_edge_eV": 2.14, "share_on_the_guest": 0.58}, "lowest_empty_level": {"over_the_film's_valence_edge_eV": 5.73, "share_on_the_guest": 0.41}}, "cell 2": {"from_its_crystal_eV": 2.7, "film's_bonds_changed": {"broken": {"O–H": 2}, "made": {"O–H": 1}}, "neighbours_Å": "H 1.52, O 1.98, O 2.17, O 2.30", "guest's_Bader_charge_e": 0.53, "cell's_moment_μB": 0, "highest_filled_level": {"over_the_film's_valence_edge_eV": 2.61, "share_on_the_guest": 0.69}, "lowest_empty_level": {"over_the_film's_valence_edge_eV": 5.91, "share_on_the_guest": 0.39}, "atoms_within_3.6_Å_of_the_guest_xyz": "H -1.33 0.62 -0.38; O -0.52 -1.63 -0.99; O 0.59 1.83 1.00; O 2.00 -0.99 0.55; H 1.94 -1.70 1.23; Si -0.58 2.51 1.99; O 2.79 -0.07 -1.76; Si 1.99 2.63 0.49; Si -0.38 -3.20 -1.00; Si 3.24 -0.95 -0.50; O 2.22 2.45 -1.09; O -2.07 -0.94 2.67; H -0.87 2.58 -2.26; O -1.19 1.48 3.06"}, "cell 3": {"film's_bonds_changed": {"broken": {"O–H": 1}}, "neighbours_Å": "H 1.52, O 1.94, O 2.13, O 2.43", "guest's_Bader_charge_e": 0.49, "cell's_moment_μB": 0, "highest_filled_level": {"over_the_film's_valence_edge_eV": 2.43, "share_on_the_guest": 0.65}, "lowest_empty_level": {"over_the_film's_valence_edge_eV": 5.93, "share_on_the_guest": 0.37}, "atoms_within_3.6_Å_of_the_guest_xyz": "H 0.84 -1.25 0.15; O 1.30 1.13 -0.91; O -1.57 -1.13 0.89; O -0.95 2.19 -0.45; Si -2.49 -1.59 -0.43; O 1.23 0.94 2.73; O -2.94 -0.31 -1.32; O -1.25 1.09 -2.82; Si 2.69 1.04 -1.63; Si -1.89 -1.08 2.53; Si -0.90 2.47 -2.07; O -1.63 -2.59 -1.38; O -0.74 2.63 2.10; O -0.53 -0.94 3.38; Si -1.47 3.15 0.76; Si 0.84 2.46 2.45"}}}, "+1": {"mean_from_its_crystal_eV": {"r²SCAN": 3.97, "r²SCAN+rVV10": 3.96, "PBEsol": 4.42}, "mean_from_the_free_atom_eV": {"r²SCAN": -1.69, "r²SCAN+rVV10": -2.15, "PBEsol": -1.99, "HSE06": -1.44, "DD-PBE0": -1.82}, "r²SCAN_lowest_sites": {"cell 1": {"from_its_crystal_eV": 3.94, "charge_correction_in_that_eV": 0.36, "film's_bonds_changed": "none", "neighbours_Å": "O 2.06, O 2.10, O 2.46, O 2.49", "guest's_Bader_charge_e": 0.55, "cell's_moment_μB": 1.0, "guest's_Hirshfeld_moment_μB": 0.79, "highest_filled_level": {"over_the_film's_valence_edge_eV": 1.41, "share_on_the_guest": 0.72}, "lowest_empty_level": {"over_the_film's_valence_edge_eV": 3.21, "share_on_the_guest": 0.73}, "atoms_within_3.6_Å_of_the_guest_xyz": "O 0.17 -1.96 -0.63; O -0.51 2.00 0.39; O 2.37 0.51 -0.44; O -2.44 0.46 -0.25; H 0.92 -2.06 -1.26; H -0.67 2.26 1.33; Si -1.86 1.95 -0.60; O 0.27 0.19 -3.16; O -1.40 2.00 -2.13; Si -0.06 -3.25 0.39; Si 3.17 -0.93 -0.42; O 2.92 -1.41 1.09; Si 2.90 1.76 0.49; O 2.41 1.62 1.99; O -1.49 -3.05 1.06"}, "cell 2": {"from_its_crystal_eV": 4.07, "charge_correction_in_that_eV": 0.39, "film's_bonds_changed": "none", "neighbours_Å": "O 2.14, O 2.15, O 2.53, O 2.54", "guest's_Bader_charge_e": 0.6, "cell's_moment_μB": 1.0, "guest's_Hirshfeld_moment_μB": 0.83, "highest_filled_level": {"over_the_film's_valence_edge_eV": 1.38, "share_on_the_guest": 0.88}, "lowest_empty_level": {"over_the_film's_valence_edge_eV": 3.24, "share_on_the_guest": 0.76}, "atoms_within_3.6_Å_of_the_guest_xyz": "O -1.45 -0.50 1.50; O 1.47 0.51 -1.48; O -1.16 -1.78 -1.37; O 1.31 1.60 1.47; H -1.48 0.22 2.14; H 2.27 0.01 -1.30; O -1.55 0.36 -2.81; O 2.38 -0.75 2.09; O -1.00 -2.98 0.93; O 0.53 3.26 -0.34; Si -1.58 -2.07 2.11; Si 1.90 0.69 2.69; O -1.87 2.48 -1.30; Si -1.51 -1.24 -2.87; Si 1.44 1.41 -2.92; Si -1.62 -3.11 -0.57"}, "cell 3": {"charge_correction_in_that_eV": 0.36, "film's_bonds_changed": "none", "neighbours_Å": "O 2.05, O 2.08, O 2.45", "guest's_Bader_charge_e": 0.57, "cell's_moment_μB": 1.0, "guest's_Hirshfeld_moment_μB": 0.86, "highest_filled_level": {"over_the_film's_valence_edge_eV": 1.11, "share_on_the_guest": 0.85}, "lowest_empty_level": {"over_the_film's_valence_edge_eV": 2.48, "share_on_the_guest": 0.81}, "atoms_within_3.6_Å_of_the_guest_xyz": "O 1.60 1.11 -0.66; O -1.55 -1.17 0.74; O -0.80 2.25 -0.52; H 1.71 1.87 -0.04; O 1.22 0.94 2.59; Si -2.51 -1.61 -0.56; Si -1.89 -1.09 2.40; O -1.16 1.08 -2.85; O -2.92 -0.32 -1.46; O -1.60 -2.59 -1.50; O -0.51 -0.95 3.23; Si -0.89 2.50 -2.15; O -0.67 2.74 2.03; Si 2.85 0.99 -1.74; Si 0.89 2.48 2.37; Si -1.40 3.22 0.67"}}}, "+2": {"mean_from_its_crystal_eV": {"r²SCAN": 6.16, "r²SCAN+rVV10": 6.08, "PBEsol": 6.19}, "mean_from_the_free_atom_eV": {"r²SCAN": 0.5, "r²SCAN+rVV10": -0.03, "PBEsol": -0.22, "HSE06": 0.41, "DD-PBE0": -0.19}, "r²SCAN_lowest_sites": {"cell 1": {"from_its_crystal_eV": 5.94, "charge_correction_in_that_eV": 1.52, "film's_bonds_changed": "none", "neighbours_Å": "O 2.01, O 2.02, O 2.05, O 2.07", "guest's_Bader_charge_e": 1.04, "cell's_moment_μB": 0, "highest_filled_level": {"over_the_film's_valence_edge_eV": -0.67, "share_on_the_guest": 0.77}, "lowest_empty_level": {"over_the_film's_valence_edge_eV": 1.95, "share_on_the_guest": 0.6}, "atoms_within_3.6_Å_of_the_guest_xyz": "O 0.97 -0.73 -1.60; O 1.68 -0.63 0.92; O -1.13 0.88 1.47; O -1.81 0.57 -0.83; H 1.61 -0.10 -1.98; Si -2.58 0.79 0.66; O 1.76 1.89 1.17; H -1.05 1.11 2.44; Si 2.40 0.61 1.83; O -1.13 -2.89 0.34; O -1.35 -1.64 -2.30; Si -2.20 -0.26 -2.25; Si 0.21 -1.80 -2.69; Si 2.62 -2.01 0.60; O -3.24 -0.61 1.01; H -1.45 -3.14 -0.53"}, "cell 2": {"from_its_crystal_eV": 6.04, "charge_correction_in_that_eV": 1.57, "film's_bonds_changed": "none", "neighbours_Å": "O 2.06, O 2.07, O 2.10, O 2.13", "guest's_Bader_charge_e": 1.04, "cell's_moment_μB": 0, "highest_filled_level": {"over_the_film's_valence_edge_eV": -1.2, "share_on_the_guest": 0.83}, "lowest_empty_level": {"over_the_film's_valence_edge_eV": 1.27, "share_on_the_guest": 0.61}, "atoms_within_3.6_Å_of_the_guest_xyz": "O -1.31 -0.42 1.54; O 1.33 0.51 -1.51; O 1.10 1.34 1.20; O -0.97 -1.48 -1.19; H -1.11 0.21 2.26; H 2.15 0.02 -1.35; Si 1.77 0.56 2.55; O -1.54 0.52 -2.72; O 2.28 -0.89 2.05; O -0.97 -2.90 0.97; Si -1.44 -1.07 -2.77; O 0.44 3.30 -0.36; Si -1.57 -2.02 2.17; Si -1.58 -2.91 -0.52; Si 1.35 3.03 0.91; O -1.94 2.67 -1.33; Si 1.37 1.50 -2.93"}, "cell 3": {"charge_correction_in_that_eV": 1.52, "film's_bonds_changed": "none", "neighbours_Å": "O 2.01, O 2.02, O 2.04, O 2.15", "guest's_Bader_charge_e": 1.0, "cell's_moment_μB": 0, "lowest_empty_level": {"over_the_film's_valence_edge_eV": 1.28, "share_on_the_guest": 0.6}, "atoms_within_3.6_Å_of_the_guest_xyz": "O -0.14 1.68 1.09; O 0.26 -0.80 1.84; O 0.02 0.98 -1.79; O -0.03 -1.47 -1.57; H -0.27 1.52 2.05; H -0.43 -1.42 2.16; Si -0.61 -0.32 -2.63; O 1.92 2.20 -0.36; Si 1.47 1.91 -1.90; Si 1.89 -1.05 2.29; Si 0.95 2.95 0.71; O 2.89 -0.21 1.35; O -2.20 -0.32 -2.52"}}}, "+3": {"mean_from_its_crystal_eV": {"r²SCAN": 10.86, "r²SCAN+rVV10": 10.7, "PBEsol": 10.55}, "mean_from_the_free_atom_eV": {"r²SCAN": 5.19, "r²SCAN+rVV10": 4.59, "PBEsol": 4.14, "HSE06": 5.08, "DD-PBE0": 4.52}, "r²SCAN_lowest_sites": {"cell 1": {"from_its_crystal_eV": 10.36, "charge_correction_in_that_eV": 3.52, "film's_bonds_changed": "none", "neighbours_Å": "O 2.00, O 2.02, O 2.05, O 2.06, O 2.47, O 2.59", "guest's_Bader_charge_e": 1.46, "cell's_moment_μB": 1.0, "guest's_Hirshfeld_moment_μB": 0.68, "lowest_empty_level": {"over_the_film's_valence_edge_eV": -1.66, "share_on_the_guest": 0.64}, "atoms_within_3.6_Å_of_the_guest_xyz": "O 1.68 -0.58 0.92; O 1.00 -0.54 -1.68; O -1.72 0.67 -0.88; O -1.17 0.84 1.47; O -0.85 -2.31 0.20; O 1.48 1.97 0.82; H 1.70 0.08 -1.96; Si -2.57 1.00 0.56; H -1.25 -2.47 -0.67; H -1.04 1.19 2.41; Si 2.33 0.84 1.63; O -1.27 -1.43 -2.43; Si -2.15 -0.06 -2.38; Si 0.29 -1.58 -2.87; Si 2.70 -1.91 0.46; O -3.37 -0.32 0.85"}, "cell 2": {"from_its_crystal_eV": 10.92, "charge_correction_in_that_eV": 3.47, "film's_bonds_changed": "none", "neighbours_Å": "O 2.06, O 2.08, O 2.09, O 2.13, O 2.45", "guest's_Bader_charge_e": 1.41, "cell's_moment_μB": 1.0, "guest's_Hirshfeld_moment_μB": 0.66, "lowest_empty_level": {"over_the_film's_valence_edge_eV": -2.02, "share_on_the_guest": 0.63}, "atoms_within_3.6_Å_of_the_guest_xyz": "O 1.39 0.10 -1.52; O 1.39 0.73 1.36; O -1.29 -0.33 1.61; O -1.39 -0.37 -1.57; O 0.48 2.40 -0.12; H 2.16 -0.46 -1.34; H -1.02 0.24 2.36; O -0.83 -2.59 0.70; O -1.94 2.06 -1.08; Si 1.56 2.44 1.12; Si -0.52 2.78 -1.38; Si -1.50 -2.02 2.06; Si -2.61 0.85 -1.93; O 0.11 2.03 -2.68; Si 1.91 0.00 2.82; Si -1.34 -1.72 -2.64; Si 1.45 1.16 -2.92; O -0.80 -2.99 -1.82"}, "cell 3": {"charge_correction_in_that_eV": 3.5, "film's_bonds_changed": {"broken": {"Si–O": 1}, "made": {"Si–O": 1}}, "neighbours_Å": "O 1.85, O 2.02, O 2.07, O 2.12", "guest's_Bader_charge_e": 1.31, "cell's_moment_μB": 1.0, "guest's_Hirshfeld_moment_μB": 0.46, "lowest_empty_level": {"over_the_film's_valence_edge_eV": -1.55, "share_on_the_guest": 0.44}, "atoms_within_3.6_Å_of_the_guest_xyz": "O -0.19 0.21 -1.83; O 0.52 -0.34 1.92; O -0.32 -2.03 -0.26; O 0.02 2.10 0.24; H -1.10 -2.18 -0.83; H 0.52 0.39 2.57; O -2.40 1.44 0.02; Si -1.54 2.52 0.87; O 1.94 -2.29 0.82; Si 1.07 -2.99 -0.31; Si 1.38 -1.80 2.28; Si 1.52 2.88 0.19; Si 0.50 -0.07 -3.34; O 2.35 2.26 -1.02"}}}}, "doubts": ["Some of these results are doubtful; see the notes after them."], "notes_on_the_results": {"doubts": ["At charge +3 in cell 3, the film ends 0.05 eV lower in r²SCAN once the guest is taken out again, and that gain isn't counted."]}, "run_times": ["the guest's starting places, by geometry alone, 3 runs: 10 to 11 s each on 4 vCPUs (AMD EPYC 9755).", "relaxations with a learned potential, and not DFT, 30 runs (118 atoms): 3 to 35 s each on one shared H100.", "relaxations at each charge, in r²SCAN at the searches' cutoff, in our DFT code, 3 runs (118 atoms): 176 to 242 s each on one H100.", "single points in r²SCAN, then r²SCAN+rVV10, then PBEsol, with the search for lower states, in our DFT code, 18 runs (117 to 118 atoms): 43 to 394 s each on 8 vCPUs (AMD EPYC, AMD EPYC 9755, Intel Xeon).", "single points in HSE06, then DD-PBE0, with the search for lower states, in our DFT code, 3 runs (117 atoms): 13 to 15 s each on one H200.", "relaxations at each charge, in r²SCAN at the searches' cutoff, in our DFT code, 2 runs (118 atoms): 1,316 to 1,448 s each on 4 vCPUs (AMD EPYC 9755).", "single points in HSE06, then DD-PBE0, with the search for lower states, in our DFT code, 15 runs (118 atoms): 26 to 55 s each on one H100.", "relaxations of the film with the guest taken out, in r²SCAN at the searches' cutoff, in our DFT code, 3 runs (117 atoms): 577 to 854 s each on 4 vCPUs (AMD EPYC 9755).", "single points in r²SCAN, with the search for lower states, in our DFT code, 3 runs (117 atoms): 102 to 214 s each on 8 vCPUs (AMD EPYC 9755).", "the free atom in r²SCAN, in our DFT code (1 atoms): 597 s on 8 vCPUs (Intel Xeon).", "the free atom in r²SCAN+rVV10, in our DFT code (1 atoms): 1,055 s on 8 vCPUs (Intel Xeon).", "the free atom in PBEsol, in our DFT code (1 atoms): 42 s on 8 vCPUs (AMD EPYC).", "the free atom in HSE06, in our DFT code (1 atoms): 280 s on 8 vCPUs (Intel Xeon).", "the free atom in DD-PBE0, in our DFT code (1 atoms): 284 s on 8 vCPUs (AMD EPYC 9755).", "the guest's own crystal, relaxed in r²SCAN, in our DFT code (1 atoms): 18 s on 8 vCPUs (Intel Xeon).", "the guest's own crystal, relaxed in r²SCAN+rVV10, in our DFT code (1 atoms): 19 s on 8 vCPUs (Intel Xeon).", "the guest's own crystal, relaxed in PBEsol, in our DFT code (1 atoms): 13 s on 8 vCPUs (Intel Xeon)."]}